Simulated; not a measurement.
{"material": "amorphous Hf₅₆Si₃₈Al₆ oxynitride with 43% N", "family": "amorphous high-κ oxides", "design": {"base": "Hf", "second": "Si", "second_percent": 38, "third": "Al", "third_percent": 6, "fourth": null, "fourth_percent": 0, "nitrogen": 43}, "nominal_atomic_percent": {"Al": 2.29, "Hf": 21.36, "N": 26.6, "O": 35.26, "Si": 14.5}, "method": "One cell of this glass, which learned potentials quenched from the melt and DFT then relaxed. One cell's values scatter about the glass's. Springs kept the hot anions from pairing. So fast a quench leaves more disorder than a real glass has, and the composition may really crystallise or unmix. VASP then calculated the cells in r²SCAN+rVV10 at one k-point, without spin. A cell counts as relaxed if no force is over 0.15 eV/Å. A learned potential proposes how the ions follow a strain or a field, and directions in which it slides are pinned. That can leave one cell's modulus a fifth too high. The moduli are Voigt's averages, an upper bound. Neighbours are counted within 1.32 times the cation's usual distance to its three nearest anions, and their means are over the cations. The mean bond length averages each kind of bond's median. The formation energy is from the elements' crystals and molecules, whose runs had their own cutoff and k-meshes, with no correction. The electrons' responses are plain r²SCAN's. The spectrum is of independent electrons on a finer mesh, with the empty bands raised by HSE06's shift. Tauc's line is fitted where α is 30,000 to 200,000 per cm, and no gap is given where it ends well below the cells' lowest transitions. The index is at 633 nm, from ε∞ in a finite field, with that spectrum's dispersion.", "check_against_measurements": {"summary": "Against measurements on dense films and bulk glasses of oxides and oxynitrides, this method's mean error, and its root-mean-square error in a change, were: density 1% low and 5% (45 cases); Young's modulus 18% low and 21% (29 cases); index 1% high and 3% (34 cases); dielectric constant κ 3% low and 37% (76 cases); Tauc gap 13% low and 23% (31 cases, and 1 with no value). Over amorphous materials of all sorts, they were 1% high and 2% for 50 bond lengths, and 1% high and 13% for 53 coordination numbers. No formation energy or thermal conductivity was compared.", "properties": {"density": {"bar": "met", "least_change_taken_as_resolved": "12%"}, "Young's modulus": {"bar": "missed, with an error in a change of 21% (23% among films), against a bar of 11% and 64% for predicting no change", "least_change_taken_as_resolved": "26%"}, "refractive index": {"bar": "missed, with an error in a change of 4.1% among films, against a bar of 3.5% and 19% for predicting no change", "least_change_taken_as_resolved": "7%"}, "dielectric constant κ": {"bar": "missed, with an error in a change of 37% (45% among films), against a bar of 15% and 90% for predicting no change", "least_change_taken_as_resolved": "57%"}, "Tauc gap": {"bar": "missed, with an error in a change of 23%, against a bar of 9% and 39% for predicting no change", "least_change_taken_as_resolved": "26%"}, "mean bond length": {"bar": "missed, with an error in a change of 2.7% among films, against a bar of 2% and 22% for predicting no change", "least_change_taken_as_resolved": "4%"}, "mean coordination number": {"bar": "missed, with an error in a change of 13% (15% among films), against a bar of 10% and 69% for predicting no change", "least_change_taken_as_resolved": "17%"}}}, "atoms_in_the_cell": {"Al": 2, "Hf": 21, "N": 26, "O": 34, "Si": 14}, "density_g_per_cm3": 7.11, "youngs_modulus_gpa": 143.882, "mean_coordination": 5.108, "mean_bond_length_angstrom": 2.003, "formation_energy_ev_per_atom": -2.504, "static_dielectric_constant": 16.87, "refractive_index": 2.157, "tauc_gap_ev": 3.665, "bulk_modulus_gpa": 125.821, "shear_modulus_gpa": 54.941, "electronic_dielectric_constant": 4.453, "hse06_gap_between_levels_at_gamma_ev": 3.492, "failures": [], "structure_from_the_learned_potential": {"cubic_cell_side_angstrom": 10.637, "positions_angstrom": {"Al": [[4.058, 3.644, 1.047], [0.647, 2.077, 5.75]], "Hf": [[6.204, 7.377, 4.28], [5.242, 10.132, 5.549], [9.868, 7.831, 5.188], [2.583, 9.24, 8.379], [0.479, 1.646, 8.775], [7.955, 7.13, 7.473], [5.212, 1.157, 9.517], [0.839, 6.099, 7.92], [7.578, 3.059, 1.775], [0.658, 5.93, 2.452], [2.791, 8.324, 2.706], [4.036, 5.139, 4.056], [8.653, 0.088, 7.092], [3.598, 2.188, 6.477], [9.199, 4.212, 7.027], [6.076, 3.889, 7.402], [5.923, 5.921, 1.48], [5.493, 8.997, 1.542], [2.497, 0.518, 0.567], [0.372, 8.636, 0.028], [0.243, 10.625, 3.24]], "N": [[4.44, 6.939, 5.572], [2.254, 6.47, 3.981], [7.783, 7.782, 5.466], [3.265, 3.84, 2.646], [9.296, 7.772, 0.71], [9.781, 6.912, 3.27], [3.665, 9.812, 1.53], [7.376, 0.241, 5.403], [1.218, 10.464, 9.446], [1.782, 7.273, 1.078], [6.058, 9.518, 3.591], [9.902, 6.43, 6.697], [10.431, 5.223, 0.604], [5.077, 5.58, 8.238], [7.205, 1.493, 3.187], [6.044, 8.136, 8.122], [3.491, 10.564, 6.721], [10.61, 4.164, 8.521], [4.612, 7.354, 2.495], [1.905, 8.437, 6.326], [2.452, 5.831, 6.771], [10.341, 3.753, 5.493], [4.789, 2.432, 8.072], [4.496, 4.191, 5.923], [3.488, 7.558, 9.404], [8.927, 9.629, 3.045]], "O": [[8.681, 6.258, 9.218], [5.763, 3.857, 1.416], [0.901, 7.866, 8.919], [9.987, 1.597, 6.952], [5.133, 1.482, 5.098], [9.1, 1.03, 9.151], [2.197, 2.678, 4.811], [5.855, 7.214, 10.578], [7.776, 5.31, 0.903], [1.755, 2.146, 7.278], [7.221, 7.545, 2.344], [0.644, 3.828, 2.991], [8.379, 9.115, 8.467], [1.913, 5.295, 9.736], [7.796, 3.212, 8.5], [3.513, 9.549, 4.401], [9.839, 9.581, 6.142], [3.753, 10.478, 9.547], [3.895, 2.071, 0.294], [1.798, 1.45, 2.444], [5.977, 5.432, 3.577], [0.753, 10.12, 1.34], [10.111, 1.735, 3.998], [6.523, 0.176, 8.068], [1.027, 8.898, 3.744], [3.967, 5.397, 0.508], [8.67, 3.919, 3.173], [9.011, 2.817, 0.386], [1.255, 0.37, 5.145], [6.822, 1.89, 10.557], [1.164, 2.73, 10.385], [6.37, 9.837, 10.427], [7.24, 2.973, 5.835], [7.46, 5.304, 6.852]], "Si": [[6.794, 1.801, 4.848], [9.941, 3.372, 3.945], [4.142, 5.658, 6.818], [6.807, 9.406, 8.915], [2.81, 6.457, 10.54], [2.62, 7.073, 5.572], [8.203, 2.241, 9.752], [8.832, 7.997, 2.35], [5.113, 7.092, 9.079], [0.595, 4.263, 10.108], [9.014, 6.098, 0.152], [2.045, 2.873, 3.201], [2.371, 9.889, 5.556], [7.533, 10.439, 3.675]]}}, "structure_relaxed_by_dft": {"cubic_cell_side_angstrom": 10.603, "positions_angstrom": {"Al": [[4.047, 3.647, 1.015], [0.641, 2.093, 5.715]], "Hf": [[6.226, 7.339, 4.262], [5.231, 10.061, 5.581], [9.957, 7.829, 5.183], [2.553, 9.206, 8.345], [0.464, 1.68, 8.731], [7.974, 7.105, 7.427], [5.185, 1.133, 9.514], [0.811, 6.034, 7.921], [7.546, 3.055, 1.768], [0.664, 5.924, 2.446], [2.762, 8.352, 2.668], [3.998, 5.12, 4.051], [8.617, 0.102, 7.082], [3.59, 2.173, 6.447], [9.143, 4.106, 6.989], [6.046, 3.876, 7.422], [5.9, 5.906, 1.452], [5.484, 8.977, 1.549], [2.472, 0.536, 0.543], [0.341, 8.621, 0.001], [0.241, 0.023, 3.227]], "N": [[4.413, 6.915, 5.552], [2.211, 6.464, 3.966], [7.801, 7.767, 5.44], [3.246, 3.856, 2.606], [9.254, 7.733, 0.711], [9.767, 6.909, 3.278], [3.677, 9.817, 1.52], [7.375, 0.241, 5.389], [1.178, 10.433, 9.426], [1.766, 7.25, 1.059], [6.043, 9.471, 3.612], [9.89, 6.404, 6.667], [10.408, 5.186, 0.62], [5.045, 5.561, 8.231], [7.181, 1.509, 3.192], [5.994, 8.127, 8.04], [3.463, 10.505, 6.693], [10.571, 4.059, 8.515], [4.576, 7.343, 2.463], [1.843, 8.409, 6.287], [2.433, 5.815, 6.764], [10.347, 3.785, 5.456], [4.77, 2.402, 8.052], [4.497, 4.168, 5.916], [3.468, 7.543, 9.369], [8.893, 9.628, 2.99]], "O": [[8.754, 6.233, 9.165], [5.742, 3.844, 1.381], [0.904, 7.822, 8.889], [9.898, 1.674, 6.915], [5.133, 1.453, 5.129], [9.073, 0.999, 9.124], [2.207, 2.705, 4.781], [5.861, 7.208, 10.52], [7.75, 5.272, 0.862], [1.737, 2.114, 7.235], [7.208, 7.491, 2.357], [0.638, 3.824, 2.959], [8.351, 9.072, 8.446], [1.896, 5.254, 9.712], [7.76, 3.174, 8.51], [3.505, 9.509, 4.383], [9.829, 9.591, 6.129], [3.707, 10.443, 9.501], [3.886, 2.07, 0.282], [1.773, 1.454, 2.427], [5.925, 5.396, 3.546], [0.837, 10.0, 1.388], [10.06, 1.755, 3.971], [6.497, 0.175, 8.005], [1.002, 8.899, 3.8], [3.962, 5.393, 0.482], [8.625, 3.954, 3.163], [9.014, 2.762, 0.42], [1.246, 0.409, 5.117], [6.802, 1.86, 10.562], [1.186, 2.683, 10.391], [6.321, 9.821, 10.366], [7.26, 2.965, 5.853], [7.458, 5.267, 6.883]], "Si": [[6.787, 1.796, 4.858], [9.902, 3.399, 3.922], [4.122, 5.636, 6.805], [6.773, 9.371, 8.863], [2.789, 6.443, 10.497], [2.589, 7.052, 5.555], [8.181, 2.2, 9.753], [8.809, 7.975, 2.349], [5.093, 7.088, 9.036], [0.589, 4.207, 10.102], [9.007, 6.066, 0.151], [2.037, 2.883, 3.168], [2.337, 9.854, 5.511], [7.507, 10.412, 3.667]]}}, "run_times": ["melt and quench on the learned potential PET-MAD-S 1.6 (with VASP's single points, to correct its pressure), 6 runs (97 to 102 atoms): 8,174 to 8,925 s each on 4 vCPUs (AMD EPYC).", "r²SCAN+rVV10 relaxation in VASP, 6 runs (97 to 102 atoms): 287 to 894 s each on 16 vCPUs (AMD EPYC).", "r²SCAN response to a field in VASP, 4 runs (97 to 102 atoms): 1,320 to 1,897 s each on 16 vCPUs (AMD EPYC).", "r²SCAN+rVV10 force constants in VASP, 4 runs (97 to 102 atoms): 493 to 638 s each on 16 vCPUs (AMD EPYC, Intel Xeon).", "r²SCAN+rVV10 elastic constants in VASP, 6 runs (97 to 102 atoms): 904 to 1,800 s each on 16 vCPUs (AMD EPYC).", "HSE06 levels in VASP, 4 runs (97 to 102 atoms): 133 to 344 s each on 16 vCPUs (AMD EPYC, Intel Xeon).", "r²SCAN optical spectrum in VASP, 4 runs (97 to 102 atoms): 573 to 689 s each on 16 vCPUs (AMD EPYC)."]}